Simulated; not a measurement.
{"formula": "SrCO3", "space_group": "Pnma", "property": "point defect", "of": {"defect": "interstitial Sr"}, "method": {"name": "r²SCAN supercell at one k-point, searched from several starting structures in PBEsol, corrected for its size, and set against HSE06's band edges", "program": "VASP 6.6.1, with our DFT code for the band edges and the permittivity, and pydefect 0.10.1 for the correction"}, "notes": ["Charges from +2 to −4 were calculated, in a supercell of 80 atoms whose images lie 10.3 Å apart. There, at one mean-value k-point, away from Γ, VASP relaxed 15 defect structures with PBEsol, and then, with r²SCAN, the best at each charge that the defect held. A relaxation stops, often at its first step in the second functional, once it is predicted to gain under 4 meV more in the first or 8 meV in the second, and that gain is counted. One that runs out of steps may have up to 50 meV left. The size correction (after Kumagai and Oba) uses a static permittivity of 6.3 to 7.9 by axis.", "Only its likeliest places were calculated, so a lower one may have been missed. Only the nearest neighbours are listed, so longer bonds may be left out.", "The remaining notes are on the crystal's structure and ground state.", "The gap in r²SCAN is typically 20 to 30% too narrow, by our tests."], "caution": "Some of these results are doubtful; see the notes after them.", "structure": {"cell": {"a": 5.987, "b": 5.114, "c": 8.434}, "sites": [["Sr", "4c", 0.2434, 0.25, 0.0837], ["C", "4c", 0.087, 0.25, 0.7416], ["O", "4c", 0.0963, 0.25, 0.5894], ["O", "8d", 0.0876, 0.0321, 0.8183]], "relaxed_in": "r²SCAN", "starting_structure": "a measured one from the Crystallography Open Database"}, "values": {"stable_charges": null, "transition_levels": null, "formation_energy_with_fermi_level_at_valence_band_top_eV": null, "formation_energy_with_fermi_level_in_mid_gap_eV": null}, "ground_state": {"method": "r²SCAN", "program": "our DFT code", "energy_above_hull_meV_per_atom": 0, "magnetic_order": "none"}, "notes_on_the_results": {"notes": ["The band edges are HSE06's, by our DFT code, 6.4 eV apart. Aligned by the mean electrostatic potential, HSE06's valence-band top lies 0.89 eV below r²SCAN's, and its conduction-band bottom 0.46 eV above r²SCAN's, whose gap is 5.09 eV with the supercell's settings. Unless it is said below, a deep level stays put while those edges move, so its depth changes by that edge's shift.", "The defect's levels aren't settled, since at a charge of −4 the whole cell rearranged. Started from the same rearrangement, the perfect supercell gains nothing that matters in PBEsol, so the rearrangement is the defect's own, and reaches too far for this cell.", "The study goes on without counting those runs of the defect, so none of the numbers below is settled. As the Fermi level rises through the gap, the defect's charge goes from +2 to +1, then −2, then −4. (+2/+1) lies 3.64 eV above the valence-band top and 2.81 eV below the conduction-band bottom: its electron traps itself on and around one C (one with 3 O neighbours). That comes from the closed shell's own orbital, counted from the band edge, which avoids the self-interaction that spreads such a carrier. This level moves with that edge, so HSE06's shift is no part of its depth. In our tests an electron that spreads this far over its neighbours came out up to 1 eV deeper than in HSE06, where that charge often wasn't stable. (+1/−2) isn't settled: it comes out 5.07 eV above the valence-band top and 1.38 eV below the conduction-band bottom, but would move towards the trapped electron's level by as much as that one is too deep, divided by its change of charge. The crossing (+2/−2) doesn't depend on that, and lies 4.71 eV above the valence-band top. (−2/−4) lies 6.04 eV above the valence-band top and 0.40 eV below the conduction-band bottom. It takes more than one electron at once (negative U), and there the charge −3 lies 0.61 eV higher.", "At a charge of +2, it has 7 O at 2.24 to 2.60 Å, and 2 Sr atoms have moved 0.5 to 0.7 Å away from it. At a charge of −2, it has 7 O at 2.23 to 2.65 Å, and 4 C atoms have moved 0.6 to 0.7 Å off their sites. At a charge of −4, it has 7 O at 2.24 to 2.64 Å, and 6 C atoms have moved 0.6 to 0.8 Å off their sites. At a charge of +1 the defect has the trapped electron. 35% of its orbital is on one C, with 50% in all on three O and 10% on one Sr nearby. The C's 3 bonds to O, of 1.29 Å, lengthen by 0.08 Å. The C moves 0.28 Å out of the plane of those three.", "Formation energy, not settled: 3.59 eV with the Fermi level in mid-gap (−2.86 eV at the valence-band top and 2.29 eV at the conduction-band bottom), under the conditions of growth that favour the defect most, with a chemical potential, counted from the element at 0 K, of −2.77 eV for Sr, in equilibrium with elemental C and solid SrO from the Materials Project. Under the conditions that favour it least, it costs 4.36 eV more. Where the energy is below zero, the defect would form until it had moved the Fermi level.", "At a charge of +1 the defect can capture a hole from the valence-band top, which frees 3.64 eV. Its luminescence isn't settled, since its levels aren't, so these numbers are only for information. The atoms then move, by 2.9 amu^½ Å in mass-weighted distance, and give 2.28 eV to phonons, so the emission peaks at 1.35 eV. Of that relaxation, 0.44 eV is the correction for the cell's size, mostly for the ions' polarisation beyond it. The motion and its forces are only those within the cell. By the forces that set off that motion, the phonons' mean energy is 102 meV, and so the Huang–Rhys factor is 22. That makes the band 1.14 eV wide at half its height in the cold, and 1.16 eV at 300 K. The two states' parabolas cross 0.20 eV up, which is the classical barrier to capture without light. Any error in HSE06's gap passes into these energies.", "At a charge of −4 at least one starting structure didn't settle, or rearranged the whole cell, and is left out. At a charge of −2 or −4 the defect has more electrons than its kind usually holds. The extra electrons may be trapped on the host's atoms beside it, and no run shows whether they would be lower if trapped far away.", "These further numbers aren't settled. Another state at a charge of −4 isn't counted, since the whole cell rearranged. If it is counted, then by r²SCAN's own states, at +2, +1, 0, −1, −2, −3 and −4, without the trapped one, (−2/−4) lies 1.25 eV below the conduction-band bottom."], "on_the_method": {"known_error": "This sort of defect wasn't checked systematically, but donors' levels deeper than 0.1 eV were 0.4 eV from measured ones on average, and anion vacancies' 0.6 eV; formation energies were 0.5 eV off for Schottky and Frenkel pairs, nearly all in halides, and a like calculation of neutral oxygen vacancies was 0.8 eV off."}}, "run_times": {"this_property": ["Our DFT code, r²SCAN single point (20 atoms, 36 k-points): 4 s on 4 vCPUs (AMD EPYC).", "Our DFT code, HSE06 single point with band energies (20 atoms, 24 k-points, bands at 1 k-point): 35 s on 16 vCPUs (Intel Xeon).", "Our DFT code, r²SCAN single point with band energies (20 atoms, 90 k-points, bands at 4 k-points): 10 s on 4 vCPUs (AMD EPYC).", "Our DFT code, r²SCAN DFPT Γ-point phonons, permittivity and Born charges with their ground state (20 atoms, 36 k-points, further k-points of its own for the field's response): 32 s on 16 vCPUs (AMD EPYC).", "pydefect, finite-size charge corrections, 26 runs: 2 to 4 s each on 4 vCPUs, summing to 62 s.", "Its runs, timed or not, include those on the perfect crystal, and any on an element, but not those behind its hull of competing phases."]}}